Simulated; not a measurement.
{"formula": "MnRhO4", "space_group": "P2_1/c", "property": "a calculation that gave no result", "of": {"calculation": "magnetocrystalline anisotropy", "settings": {"functional": "r2SCAN", "self-consistent": false}}, "method": {"name": "magnetocrystalline anisotropy, for the crystal as relaxed in r²SCAN+U (U = 1.7 eV on Mn)", "program": "dft"}, "notes": ["The remaining notes are on the crystal's structure and ground state.", "r²SCAN+U can choose the wrong magnetic order, or give one to a crystal that really has none."], "caution": "The crystal's structure or ground state is in some doubt; see the notes after the results.", "structure": {"cell": {"a": 5.375, "b": 4.422, "c": 5.382, "beta": 112.69}, "sites": [["Mn", "2a", 0, 0, 0], ["Rh", "2d", 0.5, 0, 0.5], ["O", "4e", 0.1494, 0.2137, 0.3294], ["O", "4e", 0.3357, 0.6968, 0.6447]], "relaxed_in": "r²SCAN+U (U = 1.7 eV on Mn)", "starting_structure": "a calculated one from the Alexandria database"}, "ground_state": {"method": "r²SCAN+U", "program": "dft", "energy_above_hull_meV_per_atom": 21, "magnetic_order": "ferrimagnetic", "kind_of_order_is_decided_in_this_method": false}, "notes_on_the_results": {"notes": ["The anisotropy is not settled, since the spins' response to spin–orbit coupling comes out unstable. An unstable response may be the method's fault, or the calculated collinear order may be no minimum.", "The remaining notes are on the crystal's structure and ground state.", "The magnetic order is undecided, since the lowest states are too close to rank with confidence.", "The crystal comes out as a metal with its U, which suits insulators: a U favours moments, and an order of charges or orbitals that would open a gap can be missed.", "The ground state leaves out spin–orbit coupling, which is strong on Rh, and can change or remove the moments, and with them the order and any gap."]}, "run_times": {"this_calculation": ["r²SCAN single point with force-theorem magnetic anisotropy, stopped by an error, 3 runs (12 atoms, 350 k-points, spin-polarised): 66 s to 1.8 min each on 16 vCPUs (Intel Xeon), summing to 4.4 min."]}}